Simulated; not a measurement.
{"formula": "PtS2", "space_group": "P-3m1", "property": "relaxed structure and ground state", "method": {"name": "optB88-vdW", "program": "VASP 6.6.1", "in_general": "The crystal is relaxed with density functional theory in VASP, a plane-wave PAW code, using optB88-vdW, a nonlocal van der Waals functional, with spin. DFT starts from a learned potential's guess (PET-MAD or PET-OMat) where that lies near the starting structure, and from the starting structure too where the guess goes far. A few collinear magnetic orders are tried wherever a moment survives, and the relaxation keeps the starting symmetry unless such an order lowers it. All this is at 0 K, for perfectly ordered crystals, without zero-point energy, spin–orbit coupling or a Hubbard U. VASP gives the energies, forces and stresses, and our own optimiser moves the atoms and the cell, with the stress corrected for the finite cutoff."}, "values": {"volume_Å3_per_atom": 18.98, "density_g_per_cm3": 7.56, "formation_energy_eV_per_atom": -0.412, "band_gap_eV": 0.44, "least_direct_gap_eV": 0.74, "magnetic_order": "none"}, "structure": {"cell": {"a": 3.598, "c": 5.077}, "sites": [["Pt", "1a", 0, 0, 0], ["S", "2d", "1/3", "2/3", 0.2433]], "relaxed_in": "optB88-vdW", "starting_structure": "a measured one from the Crystallography Open Database", "before_relaxation": {"space_group": "P-3m1", "cell": {"a": 3.537, "c": 5.019}, "sites": [["Pt", "1a", 0, 0, 0], ["S", "2d", "1/3", "2/3", 0.25]]}}, "measured": ["Measured at an unlisted temperature: a = 3.537 Å and c = 5.019 Å (Zeitschrift für Physikalische Chemie, Abteilung B: Chemie der Elementarprozesse, Aufbau der Materie 2, 349, 1929; COD 1541044). Cells that old were often given in kX units, and so may be 0.2% too short. The relaxed volume is 4.7% larger. In the measured cell, the relaxed fractional coordinates put every atom within 0.04 Å of its measured place."], "notes_on_the_results": {"notes": ["Relaxed PtS₂: space group P-3m1, 3 atoms in the primitive cell, 18.98 Å³ per atom, 7.56 g/cm³", "Neighbours: Pt has 6 S at 2.42 Å [PtS₆ octahedron, angles 84 to 96°]. S has 3 Pt at 2.42 Å. The shortest Pt–Pt distance is 3.60 Å.", "The strongest bonds, judged by their lengths, form layers, and the shortest contact between those is S–S at 3.33 Å.", "Formation energy: −0.412 eV per atom, from fcc Pt (space group Fm-3m) and orthorhombic S₈ (space group Fddd).", "Magnetism: no moments survive from a start with parallel spins.", "Band gap (optB88-vdW): 0.44 eV, indirect, from Γ to a point near k = (0.01, 0.28, 0.3). The least direct gap is 0.74 eV, at a point near k = (0, 0.26, 0.28). Here k is in the reciprocal axes of the conventional cell."]}, "run_times": {"this_calculation": ["VASP, optB88-vdW single point, 2 runs (3 atoms): 16 s (576 k-points) and 25 s (100 k-points, spin-polarised, light settings) on 16 vCPUs (AMD EPYC).", "The learned potential PET-OMat, finite-difference Hessian to precondition DFT's relaxation, 3 runs (3 atoms): 8 to 10 s each on 4 vCPUs (AMD EPYC), summing to 27 s.", "VASP, optB88-vdW relaxation, 3 runs (3 atoms): from 32 s (240 k-points, 3 steps) to 2.1 min (450 k-points, 3 steps) on 16 vCPUs (AMD EPYC), summing to 4.4 min.", "VASP, optB88-vdW single point with band energies (3 atoms, 450 k-points, bands at 320 k-points): 43 s on 16 vCPUs (AMD EPYC).", "Together these used 94 vCPU-minutes."]}}